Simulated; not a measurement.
{"formula": "BaSrCu2O4", "space_group": "Amm2", "property": "relaxed structure and formation energy", "method": {"name": "r²SCAN", "program": "dft", "known_error": "On oxides and halides in our tests, it missed measured formation enthalpies by 0.07 eV per atom and volumes by 1% on average. Its competing phases and elements may have used any of our builds. Put on one zero, their energies agreed within 0.13 meV per atom in nine of ten, but about one magnetic run in fifty ended in another state."}, "notes": ["A learned potential took the relaxation's first steps, and DFT finished it. No distortion of lower symmetry was looked for, except any that an order of spins or orbitals brings, so the crystal may be unstable against one.", "The hull is built from a list of measured and predicted phases of these elements, in the same method. Most of those were relaxed by a learned potential and then loosely by DFT, which in a few left the potential's cell as it was.", "In our tests the cohesive energies of 22 transition metals missed by 0.4 eV per atom on average, and a compound carries its elements' errors in proportion.", "A label such as Cu1 counts that element's sites, in the structure's order.", "The formation energy is relative to bcc Ba, fcc Sr (ferromagnetic in r²SCAN, unlike the real metal; the moments lower that metal by about 8 meV per Sr atom), fcc Cu and O₂ molecules.", "Its gap is called direct or indirect in the zone of the magnetic cell, which is twice as large as the crystal's primitive cell and folds its bands.", "r²SCAN can choose the wrong magnetic order, or give one to a crystal that really has none."], "caution": "Some of these results are doubtful; see the notes after them.", "structure": {"cell": {"a": 3.974, "b": 3.785, "c": 16.406}, "sites": [["Ba", "2a", 0, 0, 0], ["Sr", "2b", 0.5, 0, 0.3319], ["Cu", "2a", 0, 0, 0.7288], ["Cu", "2b", 0.5, 0, 0.6064], ["O", "2a", 0, 0, 0.6151], ["O", "2a", 0, 0, 0.8427], ["O", "2b", 0.5, 0, 0.4887], ["O", "2b", 0.5, 0, 0.7226]], "relaxed_in": "r²SCAN", "before_relaxation": {"source": "a calculated one from the Open Quantum Materials Database", "space_group": "Amm2", "cell": {"a": 3.974, "b": 3.725, "c": 16.42}, "sites": [["Ba", "2a", 0, 0, 0], ["Sr", "2b", 0.5, 0, 0.3315], ["Cu", "2a", 0, 0, 0.7292], ["Cu", "2b", 0.5, 0, 0.6051], ["O", "2a", 0, 0, 0.6164], ["O", "2a", 0, 0, 0.8422], ["O", "2b", 0.5, 0, 0.4869], ["O", "2b", 0.5, 0, 0.7215]]}}, "values": {"formation_energy_eV_per_atom": -1.881, "energy_above_hull_meV_per_atom": 21, "cohesive_energy_eV_per_atom": 4.75, "band_gap_eV": 0.98, "gap_is_direct": false, "least_direct_gap_eV": 1.0, "density_g_per_cm3": 5.6, "volume_Å3_per_atom": 15.42, "magnetic_order": "antiferromagnetic", "kind_of_order_is_decided_in_this_method": true, "net_moment_μB_per_formula_unit": 0.0, "dimensions_of_bonding": 3, "is_polar": true, "nearest_neighbours_Å": {"Cu–O": 1.87, "Sr–O": 2.57, "Ba–O": 2.58}, "neighbours": {"Ba": "7 O (1 at 2.58, 2 at 2.67 and 4 at 2.75 Å)", "Sr": "7 O (1 at 2.57, 2 at 2.61 and 4 at 2.75 Å)", "Cu1": "4 O (2 at 1.87 and 2 at 1.99 Å) [CuO₄ square]", "Cu2": "4 O (1 at 1.91, 1 at 1.93 and 2 at 1.99 Å) [CuO₄ square, angles 86 to 94°]", "O1": "3 Cu (1 at 1.87 and 2 at 1.99 Å) and 2 Ba at 2.67 Å", "O2": "1 Cu at 1.87 Å, 1 Ba at 2.58 Å and 4 Sr at 2.75 Å", "O3": "1 Cu at 1.93 Å, 1 Sr at 2.57 Å and 4 Ba at 2.75 Å", "O4": "3 Cu (1 at 1.91 and 2 at 1.99 Å) and 2 Sr at 2.61 Å"}, "shortest_distances_of_other_pairs_Å": {"Cu–Cu": 2.82, "Sr–Cu": 3.22, "Ba–Cu": 3.25, "Ba–Ba": 3.79, "Sr–Sr": 3.79, "Ba–Sr": 3.89}, "lowest_mixture_of_other_formulas": [{"formula": "BaCuO2", "space_group": "Cmcm", "share_of_atoms": 0.5, "formation_energy_eV_per_atom": -1.864, "structure_is_from": "the Materials Project"}, {"formula": "SrCuO2", "space_group": "Cmcm", "share_of_atoms": 0.5, "formation_energy_eV_per_atom": -1.941, "structure_is_from": "the Materials Project"}], "energy_above_that_mixture_meV_per_atom": 21}, "notes_on_the_results": {"notes": ["Through its 7 O, Ba shares faces with 2 Ba, edges with 2 Ba, 4 Sr and 4 Cu, and corners with 4 Ba and 3 Cu. Through its 7 O, Sr shares faces with 2 Sr, edges with 4 Ba, 2 Sr and 4 Cu, and corners with 4 Sr and 3 Cu. Through its 4 O, Cu1 shares edges with 4 Sr and 2 Cu, and corners with 3 Ba and 2 Cu (Cu–O–Cu 174°). Through its 4 O, Cu2 shares edges with 4 Ba and 2 Cu, and corners with 3 Sr and 2 Cu (Cu–O–Cu 172°).", "Another structure of this formula, one from the Materials Project in space group P4/mmm, lies 14 meV per atom above the crystal.", "Without a U, the gap in r²SCAN of a compound with moments on an open d shell can be several times too narrow."]}, "run_times": {"relaxation_and_ground_state": ["The learned potential PET-MAD, first guess at the structure, which DFT may not use (8 atoms): 11 s on 4 vCPUs (AMD EPYC).", "r²SCAN single point, 9 runs (8 atoms): from 12 s (72 k-points, spin-polarised) to 30 s (720 k-points) on 4 vCPUs (AMD EPYC), summing to 2.9 min.", "r²SCAN single point, 8 runs (16 atoms, spin-polarised): from 14 s (140 k-points, light settings) to 42 s (192 k-points) on 16 vCPUs (AMD EPYC), summing to 3.2 min.", "r²SCAN relaxation, 7 runs (spin-polarised): from 17 s (8 atoms, 320 k-points, 5 steps) to 44 s (16 atoms, 96 k-points, 5 steps) on 16 vCPUs (AMD EPYC), summing to 2.7 min.", "r²SCAN single point with band energies, 2 runs (16 atoms, 192 k-points, spin-polarised): 51 s (bands at 57 k-points) and 1.8 min (bands at 276 k-points) on 16 vCPUs (AMD EPYC).", "Together these used 2.5 vCPU-hours."]}}